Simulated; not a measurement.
{"formula": "YZnAl", "space_group": "Pnma", "property": "orbital make-up of the electronic states", "method": {"name": "r²SCAN, with Löwdin's projections of the states", "program": "our DFT code", "known_error": "In our tests on 61 crystals, our DFT code and VASP agreed within 0.05 eV on a centre and 1 point on a share nine times in ten, but another choice of orbitals often changes a share by 10 to 60% of itself, and typically moves a centre by 0.1 eV, or by 0.3 for an early metal's d and 0.7 for a metal's p."}, "notes": ["Our DFT code projects the states on free atoms' orbitals, made orthogonal by Löwdin's method, and our own script averages over energy, so counts and shares are approximate.", "A shell's centre is the mean energy of the middle 80% of its filled states, over all its element's atoms, and its marks are the means around their 10% and 90% points. Its count includes its share of the bonds, so a formally empty shell has one too.", "In our tests against measurement (in arXiv:1505.05245 and arXiv:2007.11150), r²SCAN put the d states of Zn and Cd 1.6 to 3.2 eV too high.", "Energies are from the Fermi level, and states are counted down to −17 eV. A shell may have gaps between its marks, so its centre is a mean and needn't be a level. Weight in a distant band can pull a mark far out, and the centre too.", "Densities of states are of both spins, and are converged to about 5%, except beside narrow peaks and in dips. Those at the Fermi level are averaged over about 0.1 eV, so beside a steep edge they take in its tail.", "The rest of the states lies in shells that aren't named, such as most elements' outer s, or in no orbital, as between the atoms. Most metals' empty p shells aren't projected on, so their neighbours' counts and shares take in part of that weight.", "The d shell of Y is wide enough to take in part of the neighbours' states, so its weight in the filled states and at the Fermi level can be too high."], "caution": "The crystal's structure or ground state is in some doubt; see the notes after the results.", "values": {"filled_shells": {"Y 4d": {"electrons_per_atom": 2.3, "centre_eV": -2.01, "lower_mark_eV": -5.7, "upper_mark_eV": -0.3}, "Zn 3d": {"electrons_per_atom": 9.9, "centre_eV": -7.42, "lower_mark_eV": -7.6, "upper_mark_eV": -7.3}, "Al 3p": {"electrons_per_atom": 2.8, "centre_eV": -2.23, "lower_mark_eV": -5.9, "upper_mark_eV": -0.6}}, "states_at_the_fermi_level_per_eV_per_atom": 0.44, "mean_states_per_eV_per_atom_in_ranges_from_the_fermi_level": {"−1.5 to 0 eV": 0.59, "−0.3 to 0 eV": 0.48, "0 to 0.3 eV": 0.42, "0 to 1.5 eV": 0.44}, "shares_at_the_fermi_level_percent": {"Y 4d": 64, "Al 3p": 21, "Zn 3d": 1, "the rest": 14}, "states_at_the_fermi_level_per_eV_per_atom_of_its_element": {"Y 4d": 0.85, "Zn 3d": 0.014, "Al 3p": 0.27}}, "structure": {"cell": {"a": 7.199, "b": 4.449, "c": 7.647}, "sites": [["Y", "4c", 0.0032, 0.25, 0.2185], ["Zn", "4c", 0.2949, 0.25, 0.9155], ["Al", "4c", 0.2078, 0.25, 0.5865]], "relaxed_in": "r²SCAN", "starting_structure": "a guess, made by putting other elements into another crystal's structure, and relaxing or resizing it with learned potentials"}, "ground_state": {"method": "r²SCAN", "program": "our DFT code", "energy_above_hull_meV_per_atom": 0, "magnetic_order": "ferromagnetic"}, "notes_on_the_results": {"notes": ["Within 1.5 eV of the Fermi level the density of states, per eV and atom and averaged over about 0.1 eV, is highest (0.80) at −1.30 eV. It stays above half of that from −2.12 to +0.78 eV, which reaches beyond those 1.5 eV. Within 1.5 eV of the Fermi level it is lowest (0.38) at +1.15 eV.", "The remaining notes are on the crystal's structure and ground state.", "DFT often gives a metal weak moments that the real one lacks, so this one's may not be real."]}, "run_times": {"this_property": ["Our DFT code, r²SCAN single point with density of states (12 atoms, 200 k-points, 1,215-point k-mesh for the density of states, spin-polarised): 56 s on 16 vCPUs (Intel Xeon)."]}}